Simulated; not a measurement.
{"material": "amorphous Al₄₄B₃₁Ca₁₇Si₈ oxide", "nominal_atomic_percent": {"Al": 17.92, "B": 12.63, "Ca": 6.92, "O": 59.27, "Si": 3.26}, "how_its_cells_were_made": "The learned potential PET-MAD-S 1.6 cooled 6 melts of about 100 atoms (starting temperature 3300 to 3900 K) at 91 to 110 K/ps, with its pressure corrected to DFT's, to 45% of their starting temperature, and then to 300 K in a few ps. VASP, in r²SCAN+rVV10 without spin, then relaxed each glass's atoms and volume at 0 K. Springs kept the hot anions from pairing. So fast a quench leaves more disorder than a real glass has, and the composition may really crystallise or unmix.", "cell": "Number 6 of 6. One cell's values scatter about the glass's.", "atoms_in_the_cell": {"Al": 19, "B": 13, "Ca": 7, "O": 61, "Si": 3}, "structure": {"method": "A learned potential's quench, last relaxed in r²SCAN+rVV10 by our DFT code.", "cubic_cell_side_angstrom": 10.638, "positions_angstrom": {"Al": [[6.97, 9.44, 7.55], [4.42, 8.51, 8.03], [9.82, 6.37, 2.6], [5.73, 8.6, 10.52], [4.8, 0.04, 5.62], [2.29, 7.11, 2.64], [4.8, 3.37, 5.27], [6.1, 4.63, 7.26], [4.41, 4.58, 10.08], [0.65, 2.0, 7.07], [10.12, 1.36, 4.46], [10.41, 7.0, 8.61], [5.25, 6.8, 5.8], [4.51, 2.14, 8.34], [2.25, 6.5, 6.58], [5.3, 6.62, 1.99], [1.6, 3.66, 4.54], [1.22, 9.42, 8.5], [4.19, 4.25, 2.73]], "B": [[5.43, 8.53, 3.93], [2.76, 0.03, 7.05], [8.85, 0.84, 6.98], [10.39, 10.27, 2.71], [0.37, 10.23, 0.3], [9.44, 4.21, 10.15], [4.98, 1.88, 3.46], [8.94, 4.87, 6.92], [10.08, 3.6, 2.87], [5.89, 0.84, 10.6], [0.82, 4.64, 6.96], [7.34, 6.73, 3.72], [7.87, 7.09, 6.9]], "Ca": [[8.3, 1.84, 9.59], [7.3, 3.62, 1.82], [3.13, 10.16, 1.51], [6.9, 10.28, 2.3], [1.44, 3.99, 9.81], [10.01, 8.8, 5.43], [7.34, 6.13, 9.68]], "O": [[5.66, 6.88, 0.34], [5.21, 10.3, 0.34], [3.81, 0.97, 7.17], [0.0, 8.57, 7.59], [3.76, 5.99, 2.78], [5.27, 5.05, 5.59], [9.68, 1.67, 7.69], [8.98, 6.29, 7.18], [3.03, 10.23, 5.48], [3.92, 8.23, 9.72], [10.11, 4.36, 6.5], [5.56, 3.22, 3.41], [5.74, 1.37, 9.34], [5.21, 3.08, 7.0], [8.95, 7.71, 9.43], [3.31, 3.58, 4.16], [8.07, 4.14, 10.37], [9.37, 2.48, 3.31], [5.69, 9.86, 4.28], [5.29, 8.32, 2.54], [0.8, 6.49, 3.15], [6.17, 8.53, 8.81], [1.31, 3.48, 7.67], [2.46, 8.8, 3.28], [9.09, 10.04, 2.63], [3.92, 6.97, 7.1], [1.75, 4.93, 5.78], [1.42, 0.43, 7.33], [9.74, 9.9, 10.54], [4.26, 7.97, 4.8], [10.06, 5.33, 9.62], [4.89, 4.34, 1.13], [9.54, 7.47, 1.3], [0.8, 3.65, 3.01], [10.14, 3.04, 10.36], [5.63, 4.93, 8.9], [1.01, 5.91, 7.69], [8.03, 8.39, 6.62], [7.81, 4.18, 7.09], [2.53, 7.78, 1.08], [2.99, 5.7, 10.11], [6.44, 7.48, 4.52], [3.59, 3.12, 9.47], [0.34, 10.55, 3.94], [7.39, 8.9, 0.54], [6.62, 6.53, 7.0], [4.44, 1.19, 2.51], [8.67, 6.88, 3.92], [1.38, 10.36, 10.04], [1.34, 7.72, 9.43], [6.75, 5.91, 2.78], [0.67, 10.4, 1.63], [5.03, 1.6, 4.85], [9.07, 0.57, 5.66], [7.8, 0.31, 7.7], [1.74, 7.84, 5.59], [5.37, 9.5, 6.8], [2.9, 9.44, 7.79], [0.77, 2.27, 5.32], [6.86, 1.39, 0.78], [9.37, 4.65, 2.35]], "Si": [[8.92, 8.49, 0.22], [2.79, 8.77, 4.82], [2.69, 7.29, 10.22]]}}, "density": {"method": "The volume that VASP's r²SCAN+rVV10 gave after the learned potential's quench.", "known_error": "It was 4% from the measured density (root mean square) in 45 oxide glasses and dense films.", "g_per_cm3": 2.75}, "thermal_conductivity": {"method": "Calculated by the harmonic theory of Allen and Feldman, in r²SCAN+rVV10 without spin, by our plane-wave PAW DFT code. That relaxed the cell's atoms again at its volume, to 0.003 eV/Å, and found its force constants by perturbation theory, at 500 eV and Γ. They were interpolated to 4×4×4 wavevectors, with the long-ranged forces of the Born charges. A mode's diffusivity sums its couplings to the others by the heat flux, and we gave that sum's delta function a Gaussian's standard deviation of 1.5 meV, which is four spacings of the lower half of the modes. The modes have Bose–Einstein statistics, and the structure is frozen at every temperature. Anharmonicity, the long free paths of sound waves, any electrons' heat and a film's interfaces are left out.", "known_error": "It usually reads low, and it failed its check on films. For about 55 bulk oxide glasses at room temperature, it gave a median 0.8 of the measured value, and 0.65 to 1.1 for eight in ten. About a quarter of those were measured as diffusivities, which we multiplied by our own heat capacities. For 19 oxide and nitride films the median was 0.8 too, but that range was 0.5 to 1.6, and it predicted the changes between one laboratory's films no better than assuming none. In–Zn and In–Ga–Zn oxides read 0.45 to 0.75, and no oxide of Hf or Zr could be checked. Other temperatures are nearly unchecked, and the cold values can be much lower still, as Si₃N₄'s was at 100 K.", "at_300_k_w_per_m_k": 0.975, "along_x_y_and_z_at_300_k_w_per_m_k": [0.992, 0.963, 0.97], "by_temperature_w_per_m_k": {"100 K": 0.463, "150 K": 0.662, "200 K": 0.802, "250 K": 0.902, "300 K": 0.975, "400 K": 1.07, "500 K": 1.13, "600 K": 1.16}}, "dielectric_response": {"method": "Perturbation theory in r²SCAN+rVV10 by our DFT code, on a shifted 2×2×2 mesh, with the ions' part from the harmonic modes at Γ. One soft mode can dominate that part in a cell.", "known_error": "These weren't themselves checked against measurements. In 356 oxide cells both constants were a median 2% above those of a method in VASP, whose static constant erred by about 25% against measured oxides. That one was 1.6 to 1.8 times too high for five of nine films with much La or Zr, and only 0.4 to 0.6 of the four highest measured constants, those of Nb₂O₅, SrTa₂O₆, LaLuO₃ and a bismuth borate.", "electronic_dielectric_constant": 2.63, "static_dielectric_constant": 8.94, "mean_born_charges_e": {"Al": 2.74, "B": 2.12, "Ca": 2.39, "O": -1.73, "Si": 3.12}}, "run_times": ["r²SCAN+rVV10 relaxation, perturbation theory with a field and Allen–Feldman sums in our DFT code (103 atoms): 438 s on 16 vCPUs (AMD EPYC)."]}